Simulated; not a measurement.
{"formula": "Pb2Sb2O7", "space_group": "Ima2", "property": "Raman spectrum", "method": {"name": "harmonic modes at Γ, from force constants, Born charges and Raman tensors by perturbation theory in r²SCAN, with Placzek's formula for a powder's areas at 532 nm and 300 K, off resonance", "program": "The DFT code, with our own scripts for the modes, their symmetries and their areas", "known_error": "In our tests on 40 insulators, half of 110 measured Raman lines were met within 1.4%, and nine in ten within 7%; the line of largest area was the one that is measured strongest in 8 of 10 crystals (whose spectra we took from memory), and no efficiency was set against a measured one."}, "notes": ["Strongest means of largest area. Widths aren't calculated, and a narrow line may stand taller.", "Only a few kinds of bond are examined in naming a mode's motion, so it may also stretch others.", "Polar modes are given at their transverse frequencies, with only the Raman area that is scattered within about 15 cm⁻¹ of those. Their longitudinal and oblique waves scatter at other frequencies, and are left out of the lines, the total and the shares.", "The vibrations are calculated without spin–orbit coupling, which can shift them with such heavy atoms.", "Stability away from Γ wasn't calculated.", "The remaining notes are on the crystal's structure and ground state.", "The gap in r²SCAN is typically 20 to 30% too narrow, by our tests."], "caution": "Some of these results are doubtful; see the notes after them.", "values": {"lines_allowed_by_symmetry": 63, "strongest_line_cm-1": 633, "strongest_line_percent_of_area": 21, "strongest_line_efficiency_1e-9_per_cm_per_sr": 280, "total_efficiency_1e-9_per_cm_per_sr": 1300, "lines": [{"frequency_cm-1": 45, "symmetry": "B1", "area_percent_of_strongest": null, "kinetic_energy_and_motion": "Pb 97%"}, {"frequency_cm-1": 46, "symmetry": "B2", "area_percent_of_strongest": null, "kinetic_energy_and_motion": "Pb 96%"}, {"frequency_cm-1": 49, "symmetry": "A2", "area_percent_of_strongest": null, "kinetic_energy_and_motion": "Pb 99%"}, {"frequency_cm-1": 53, "symmetry": "A1", "area_percent_of_strongest": 89, "kinetic_energy_and_motion": "Pb 97%"}, {"frequency_cm-1": 66, "symmetry": "B1", "area_percent_of_strongest": 4, "kinetic_energy_and_motion": "Sb 41%, Pb 40%, O 19%"}, {"frequency_cm-1": 69, "symmetry": "A1", "area_percent_of_strongest": 40, "kinetic_energy_and_motion": "Pb 92%"}, {"frequency_cm-1": 73, "symmetry": "B2", "area_percent_of_strongest": 8, "kinetic_energy_and_motion": "Pb 96%"}, {"frequency_cm-1": 74, "symmetry": "A2", "area_percent_of_strongest": "<1", "kinetic_energy_and_motion": "Pb 80%"}, {"frequency_cm-1": 83, "symmetry": "B1", "area_percent_of_strongest": 4, "kinetic_energy_and_motion": "Pb 74%, Sb 20%"}, {"frequency_cm-1": 84, "symmetry": "B2", "area_percent_of_strongest": 4, "kinetic_energy_and_motion": "Pb 69%, Sb 21%"}, {"frequency_cm-1": 90, "symmetry": "A1", "area_percent_of_strongest": 5, "kinetic_energy_and_motion": "Pb 49%, Sb 39%"}, {"frequency_cm-1": 104, "symmetry": "B2", "area_percent_of_strongest": 1, "kinetic_energy_and_motion": "Pb 53%, Sb 39%"}, {"frequency_cm-1": 114, "symmetry": "A2", "area_percent_of_strongest": 2, "kinetic_energy_and_motion": "Sb 49%, O 35%, Pb 16%"}, {"frequency_cm-1": 149, "symmetry": "B2", "area_percent_of_strongest": 3, "kinetic_energy_and_motion": "Sb 43%, O 41%, Pb 16%"}, {"frequency_cm-1": 152, "symmetry": "B1", "area_percent_of_strongest": 2, "kinetic_energy_and_motion": "O 97%"}, {"frequency_cm-1": 154, "symmetry": "A1", "area_percent_of_strongest": "<1", "kinetic_energy_and_motion": "Sb 83%"}, {"frequency_cm-1": 156, "symmetry": "B1", "area_percent_of_strongest": 2, "kinetic_energy_and_motion": "O 45%, Sb 29%, Pb 26%"}, {"frequency_cm-1": 168, "symmetry": "A2", "area_percent_of_strongest": 2, "kinetic_energy_and_motion": "O 86%"}, {"frequency_cm-1": 180, "symmetry": "A2", "area_percent_of_strongest": "<1", "kinetic_energy_and_motion": "O 63%, Sb 36%"}, {"frequency_cm-1": 181, "symmetry": "B1", "area_percent_of_strongest": "<1", "kinetic_energy_and_motion": "O 61%, Sb 38%"}, {"frequency_cm-1": 195, "symmetry": "B2", "area_percent_of_strongest": "<1", "kinetic_energy_and_motion": "Sb 52%, O 41%"}, {"frequency_cm-1": 208, "symmetry": "A1", "area_percent_of_strongest": 9, "kinetic_energy_and_motion": "Sb 52%, O 45%"}, {"frequency_cm-1": 217, "symmetry": "A2", "area_percent_of_strongest": 9, "kinetic_energy_and_motion": "O 85%, Sb 15%"}, {"frequency_cm-1": 226, "symmetry": "A2", "area_percent_of_strongest": 2, "kinetic_energy_and_motion": "O 92%"}, {"frequency_cm-1": 236, "symmetry": "B2", "area_percent_of_strongest": 2, "kinetic_energy_and_motion": "O 84%"}, {"frequency_cm-1": 239, "symmetry": "B1", "area_percent_of_strongest": 3, "kinetic_energy_and_motion": "O 89%"}, {"frequency_cm-1": 252, "symmetry": "A1", "area_percent_of_strongest": 12, "kinetic_energy_and_motion": "O 88%"}, {"frequency_cm-1": 270, "symmetry": "B2", "area_percent_of_strongest": "<1", "kinetic_energy_and_motion": "Sb 66%, O 33%"}, {"frequency_cm-1": 278, "symmetry": "A1", "area_percent_of_strongest": 8, "kinetic_energy_and_motion": "O 90%"}, {"frequency_cm-1": 296, "symmetry": "A1", "area_percent_of_strongest": 14, "kinetic_energy_and_motion": "O 96%"}, {"frequency_cm-1": 296, "symmetry": "B1", "area_percent_of_strongest": 4, "kinetic_energy_and_motion": "O 68%, Sb 28%"}, {"frequency_cm-1": 303, "symmetry": "B2", "area_percent_of_strongest": 2, "kinetic_energy_and_motion": "O 82%, Sb 16%"}, {"frequency_cm-1": 313, "symmetry": "B1", "area_percent_of_strongest": 10, "kinetic_energy_and_motion": "O 73%, Sb 25%"}, {"frequency_cm-1": 317, "symmetry": "A1", "area_percent_of_strongest": 31, "kinetic_energy_and_motion": "O 98%"}, {"frequency_cm-1": 332, "symmetry": "B1", "area_percent_of_strongest": 6, "kinetic_energy_and_motion": "O 57%, Sb 42%"}, {"frequency_cm-1": 336, "symmetry": "A2", "area_percent_of_strongest": 2, "kinetic_energy_and_motion": "O 96%"}, {"frequency_cm-1": 336, "symmetry": "B2", "area_percent_of_strongest": 1, "kinetic_energy_and_motion": "O 62%, Sb 35%"}, {"frequency_cm-1": 340, "symmetry": "B2", "area_percent_of_strongest": 5, "kinetic_energy_and_motion": "O 93%"}, {"frequency_cm-1": 351, "symmetry": "A2", "area_percent_of_strongest": "<1", "kinetic_energy_and_motion": "O 60%, Sb 39%"}, {"frequency_cm-1": 356, "symmetry": "A2", "area_percent_of_strongest": 10, "kinetic_energy_and_motion": "O 83%, Sb 17%"}, {"frequency_cm-1": 359, "symmetry": "A1", "area_percent_of_strongest": 1, "kinetic_energy_and_motion": "Sb 50%, O 49%"}, {"frequency_cm-1": 367, "symmetry": "B1", "area_percent_of_strongest": 1, "kinetic_energy_and_motion": "O 97%"}, {"frequency_cm-1": 396, "symmetry": "B1", "area_percent_of_strongest": "<1", "kinetic_energy_and_motion": "O 92%"}, {"frequency_cm-1": 398, "symmetry": "B2", "area_percent_of_strongest": "<1", "kinetic_energy_and_motion": "O 57%, Sb 42%"}, {"frequency_cm-1": 428, "symmetry": "A1", "area_percent_of_strongest": 6, "kinetic_energy_and_motion": "O 99%"}, {"frequency_cm-1": 428, "symmetry": "B2", "area_percent_of_strongest": 2, "kinetic_energy_and_motion": "O 95%"}, {"frequency_cm-1": 431, "symmetry": "B2", "area_percent_of_strongest": "<1", "kinetic_energy_and_motion": "O 96%"}, {"frequency_cm-1": 449, "symmetry": "A2", "area_percent_of_strongest": "<1", "kinetic_energy_and_motion": "O 100%"}, {"frequency_cm-1": 453, "symmetry": "A1", "area_percent_of_strongest": 12, "kinetic_energy_and_motion": "O 100%"}, {"frequency_cm-1": 541, "symmetry": "B2", "area_percent_of_strongest": "<1", "kinetic_energy_and_motion": "O 100%; stretches Sb–O"}, {"frequency_cm-1": 545, "symmetry": "B1", "area_percent_of_strongest": 1, "kinetic_energy_and_motion": "O 99%; stretches Sb–O"}, {"frequency_cm-1": 563, "symmetry": "A2", "area_percent_of_strongest": 2, "kinetic_energy_and_motion": "O 100%; stretches Sb–O"}, {"frequency_cm-1": 602, "symmetry": "B1", "area_percent_of_strongest": "<1", "kinetic_energy_and_motion": "O 88%; stretches Sb–O"}, {"frequency_cm-1": 602, "symmetry": "B2", "area_percent_of_strongest": 1, "kinetic_energy_and_motion": "O 85%; stretches Sb–O"}, {"frequency_cm-1": 623, "symmetry": "A1", "area_percent_of_strongest": 15, "kinetic_energy_and_motion": "O 95%; stretches Sb–O"}, {"frequency_cm-1": 632, "symmetry": "B1", "area_percent_of_strongest": 22, "kinetic_energy_and_motion": "O 92%; stretches Sb–O"}, {"frequency_cm-1": 633, "symmetry": "A1", "area_percent_of_strongest": 100, "kinetic_energy_and_motion": "O 99%; stretches Sb–O"}, {"frequency_cm-1": 649, "symmetry": "B2", "area_percent_of_strongest": "<1", "kinetic_energy_and_motion": "O 95%; stretches Sb–O"}, {"frequency_cm-1": 660, "symmetry": "A2", "area_percent_of_strongest": "<1", "kinetic_energy_and_motion": "O 95%; stretches Sb–O"}, {"frequency_cm-1": 699, "symmetry": "A1", "area_percent_of_strongest": "<1", "kinetic_energy_and_motion": "O 96%; stretches Sb–O"}, {"frequency_cm-1": 730, "symmetry": "A2", "area_percent_of_strongest": "<1", "kinetic_energy_and_motion": "O 100%; stretches Sb–O"}, {"frequency_cm-1": 757, "symmetry": "B2", "area_percent_of_strongest": 2, "kinetic_energy_and_motion": "O 100%; stretches Sb–O"}, {"frequency_cm-1": 757, "symmetry": "A1", "area_percent_of_strongest": 1, "kinetic_energy_and_motion": "O 100%; stretches Sb–O"}], "optical_modes_by_where_symmetry_allows_them": {"Raman": "14A2", "Raman and infrared": "16A1 + 15B1 + 18B2"}, "mean_electronic_permittivity": 4.97}, "structure": {"cell": {"a": 10.47, "b": 7.903, "c": 7.505}, "sites": [["Pb", "4a", 0, 0, 0], ["Pb", "4b", 0.25, 0.2072, 0.2797], ["Sb", "4a", 0, 0, 0.5134], ["Sb", "4b", 0.25, 0.7477, 0.2613], ["O", "4b", 0.25, 0.6587, 0.5122], ["O", "8c", 0.0891, 0.2136, 0.5063], ["O", "8c", 0.1159, 0.577, 0.2132], ["O", "8c", 0.1215, 0.572, 0.8142]], "relaxed_in": "r²SCAN", "starting_structure": "a calculated one from the Materials Project"}, "ground_state": {"method": "r²SCAN", "program": "dft", "energy_above_hull_meV_per_atom": 4, "magnetic_order": "none"}, "notes_on_the_results": {"notes": ["Its lines under 50 cm⁻¹ aren't counted among the strongest, in the shares or in the efficiencies. They lie close to the laser's own line, and their areas go nearly as the inverse square of an unsure frequency. As calculated, and in percent of the strongest line above 50 cm⁻¹, those areas are 4 at 45, under 1 at 46 and under 1 at 49 cm⁻¹.", "The line at 53 cm⁻¹ is 89% as strong as the strongest, so a small error could make them change places.", "A spectrum might not resolve the strongest and the line at 632.0 cm⁻¹. As one line, they would have an efficiency of 343 × 10⁻⁹ per cm and steradian, but only vibrations that symmetry makes equal count as one line here.", "In the vibration at 633 cm⁻¹, with the largest move of an atom taken as 0.1 Å, the first-order changes of length include −0.05 to +0.10 Å for Sb–O (1.93 to 2.04 Å long, and changing most at 1.93) and −0.06 to −0.01 Å for Pb–O (2.39 to 2.74 Å long, and changing most at 2.45).", "For the three strongest lines above 50 cm⁻¹, the sites with at least 15% of the kinetic energy are: O2 (78%) in the A1 line at 633 cm⁻¹; Pb2 (88%) in the A1 line at 53 cm⁻¹; Pb2 (66%) and Pb1 (26%) in the A1 line at 69 cm⁻¹. An element's sites are numbered in the structure's order.", "With a least direct gap of only 2.55 eV in r²SCAN, the Raman strengths are rough, and in our test a gap of 1.2 eV gave ZnO the wrong strongest line. They grow fast as a gap narrows, so any error in the gap shows in them, and a laser of 2.33 eV that is near the real gap, or above it, gives other strengths, by resonance."]}, "run_times": {"this_property": ["r²SCAN DFPT Γ-point phonons, permittivity and Born charges with their ground state (22 atoms, 48 k-points, further k-points of its own for the field's response): 53 s on 16 vCPUs (AMD EPYC).", "r²SCAN DFPT Raman tensors and χ⁽²⁾ with their ground state (22 atoms, 3×3×3 k-mesh, further k-points of its own for the field's response): 92 s on 16 vCPUs (AMD EPYC).", "Together these used 39 vCPU-minutes."]}}